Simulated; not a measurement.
{"formula": "Fe2VO3(PO4)", "space_group": "Cm", "property": "Bader charges", "method": {"name": "r²SCAN+U (U = 2.5 eV on Fe and 1 eV on V), with Bader's analysis of the density", "program": "our DFT code", "known_error": "In our tests on over 100 crystals, our DFT code's and VASP's mean charges of an element differed by 0.01 e in the median, and by about 0.3 e at most, in perchlorates, where our DFT code's match a calculation with all the electrons."}, "notes": ["Sites are numbered by element in the order of the structure's list, and are given only where an element's atoms differ by 0.05 e or more.", "A Bader charge is not an oxidation state: in a salt it's usually smaller, and in an alloy it also counts how the atoms share the space.", "Our own script averages the atoms' charges, and gives any maximum of the density on a bond between two like atoms of a non-metal or metalloid to those atoms.", "The remaining notes are on the crystal's structure and ground state.", "In our tests on oxides, the gap in r²SCAN with a U missed measured ones by 0.5 eV on average, and was about as often too wide as too narrow.", "r²SCAN+U can choose the wrong magnetic order, or give one to a crystal that really has none."], "caution": "The crystal's structure or ground state is in some doubt; see the notes after the results.", "values": {"mean_charges_e": {"Fe": 1.56, "V": 2.33, "P": 3.89, "O": -1.34}, "charges_of_unlike_sites_e": {"O1": -1.09, "O2": -1.43, "O3": -1.53, "O4": -1.54, "O5": -1.11}, "mean_basin_volumes_Å3": {"Fe": 10.2, "V": 7.0, "P": 2.7, "O": 13.9}}, "structure": {"cell": {"a": 6.428, "b": 8.59, "c": 4.72, "beta": 101.43}, "sites": [["Fe", "4b", 0, 0.1916, 0], ["V", "2a", 0.2621, 0, 0.5944], ["P", "2a", 0.7341, 0, 0.4053], ["O", "2a", 0.1279, 0, 0.2471], ["O", "2a", 0.5303, 0, 0.533], ["O", "2a", 0.9165, 0, 0.6741], ["O", "4b", 0.2376, 0.3528, 0.2214], ["O", "4b", 0.2599, 0.1681, 0.7879]], "relaxed_in": "r²SCAN+U (U = 2.5 eV on Fe and 1 eV on V)", "starting_structure": "a calculated one from the Open Quantum Materials Database"}, "ground_state": {"method": "r²SCAN+U", "program": "our DFT code", "energy_above_hull_meV_per_atom": 20, "magnetic_order": "ferromagnetic", "kind_of_order_is_decided_in_this_method": false}, "notes_on_the_results": {"notes": ["The remaining notes are on the crystal's structure and ground state.", "The magnetic order is undecided, since the lowest states are too close to rank with confidence."]}, "run_times": {"this_property": ["Our DFT code, r²SCAN+U single point with Bader charges (11 atoms, 384 k-points, spin-polarised): 47 s on 16 vCPUs (AMD EPYC)."]}}